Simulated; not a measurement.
{"formula": "LaPtAg", "space_group": "Cmcm", "property": "plasma frequency and Fermi velocity", "method": {"name": "r²SCAN", "program": "The DFT code and BoltzTraP2 26.3.1", "known_error": "In our tests on 28 metals, its plasma frequencies missed the measured ones by 13% in the median and were mostly too high, most of all in the magnets Fe and FeSn, at 1.7 and 2.6 times the measured."}, "notes": ["BoltzTraP2 interpolated the bands from 654 irreducible k-points. The sums over the Fermi surface are at 300 K, without spin–orbit coupling. The plasma frequency is Drude's, unscreened. All electrons are taken to have one mean free path λ, which isn't calculated. Correlations that make electrons heavier are left out."], "caution": "The crystal's structure or ground state is in some doubt; see the notes after the results.", "structure": {"cell": {"a": 3.859, "b": 17.685, "c": 4.121}, "sites": [["La", "4c", 0, 0.1047, 0.25], ["Pt", "4c", 0, 0.4454, 0.25], ["Ag", "4c", 0, 0.2844, 0.25]], "relaxed_in": "r²SCAN", "starting_structure": "a calculated one from the Alexandria database"}, "values": {"plasma_frequency_eV": 4.0, "rms_fermi_velocity_1e5_m_per_s": 5.33, "resistivity_times_mean_free_path_1e-16_ohm_m2": 17.2, "lowest_plasma_frequency_eV": 3.54, "highest_plasma_frequency_eV": 4.34, "resistivity_times_mean_free_path_along_best_axis_1e-16_ohm_m2": 14.9, "resistivity_times_mean_free_path_along_worst_axis_1e-16_ohm_m2": 24.1}, "ground_state": {"method": "r²SCAN", "program": "dft", "energy_above_hull_meV_per_atom": 42, "magnetic_order": "none"}, "notes_on_the_results": {"notes": ["The plasma frequency is 4.34 eV along c, 4.08 along b and 3.54 along a, with a root mean square of 4.00. On their own k-mesh, these sums have 0.50 states per eV and atom at the Fermi level.", "The resistivity times λ is 14.9 × 10⁻¹⁶ Ω m² along b, 15.3 along c and 24.1 along a, with a harmonic mean of 17.2.", "The remaining notes are on the crystal's structure and ground state.", "The crystal lies 42 meV per atom above another structure of this formula, one built by analogy with a form of LaPtGa, in space group Pnma."]}, "run_times": {"this_property": ["r²SCAN single point with band energies (6 atoms, 320 k-points, bands at 108 k-points): 21 s on 4 vCPUs (AMD EPYC).", "r²SCAN single point with band energies, 4 runs (6 atoms, 320 k-points): from 8 s (bands at 320 k-points) to 14 s (bands at 654 k-points) on 16 vCPUs (AMD EPYC), summing to 43 s.", "BoltzTraP2, band interpolation and Boltzmann transport, 3 runs (6 atoms, 4 bands): from 4 s (108 irreducible k-points) to 6 s (654 irreducible k-points) on 4 vCPUs (Intel Xeon), summing to 15 s.", "Together these used 14 vCPU-minutes."]}}